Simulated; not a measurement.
{"formula": "Sc3MgC", "space_group": "Pm-3m", "property": "a calculation that gave no result", "of": {"calculation": "magnetocrystalline anisotropy", "settings": {"functional": "r2SCAN", "self-consistent": false}}, "method": {"name": "magnetocrystalline anisotropy, for the crystal as relaxed in r²SCAN", "program": "dft"}, "caution": "The crystal's structure or ground state is in some doubt; see the notes after the results.", "structure": {"cell": {"a": 4.608}, "sites": [["Sc", "3c", 0, 0.5, 0.5], ["Mg", "1a", 0, 0, 0], ["C", "1b", 0.5, 0.5, 0.5]], "relaxed_in": "r²SCAN", "starting_structure": "a calculated one, made by putting other elements into a structure from the Materials Project or the Crystallography Open Database and relaxing it with the learned potential PET-OMat"}, "ground_state": {"method": "r²SCAN", "program": "dft", "energy_above_hull_meV_per_atom": 0, "magnetic_order": "ferromagnetic"}, "notes_on_the_results": {"notes": ["No orbital moments are given, since the spins' response to spin–orbit coupling could not be solved. By its cubic symmetry the crystal has no anisotropy of second order.", "The remaining notes are on the crystal's structure and ground state.", "DFT often gives a metal weak moments that the real one lacks, so this one's may not be real."]}, "run_times": {"this_calculation": ["r²SCAN single point with force-theorem magnetic anisotropy, stopped by an error (5 atoms, 500 k-points, spin-polarised): 8 s on 16 vCPUs (AMD EPYC)."]}}